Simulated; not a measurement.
{"formula": "NaAuBr4·2H2O", "space_group": "Pnma", "property": "effective masses", "method": {"name": "r²SCAN+rVV10 without spin–orbit coupling or phonons, as the bare bands' conductivity masses, averaged over each edge's carriers at 300 K", "program": "The DFT code and BoltzTraP2 26.3.1", "known_error": "We have no test on bands as narrow as its holes', whose masses depend strongly on the functional, and whose real carriers often hop as small polarons, while in our tests the electrons' masses of 12 semiconductors were 8% off HSE06's."}, "notes": ["The layers lie in the bc plane.", "A carrier's mass is the harmonic mean over directions.", "The distance to the next band is the least at one k-point, among the states within 0.1 eV of the edge.", "Spin–orbit coupling on its heavy atoms can change the masses markedly.", "Values are capped at 50 mₑ. A heavier mass is only rough, and the interpolation's noise can make it far too light.", "Coordinates of k are in the reciprocal axes of the conventional cell.", "The remaining notes are on the crystal's structure and ground state.", "In our tests on compounds of Rh, Ir, Pd, Pt or Au with oxygen or a halogen, the gap in r²SCAN+rVV10 was typically 30 to 50% narrower than HSE06's, which may itself be too wide."], "values": {"electron_mass_mₑ": 0.74, "electron_masses_by_direction_mₑ": {"along a": 0.44, "along c": 0.58, "along b": 18}, "electron_mass_within_layers_mₑ": 1.1, "electron_density_of_states_mass_mₑ": 1.7, "effective_density_of_conduction_states_at_300_K_per_cm3": 5.4e+19, "conduction_bottom_at": "Γ", "distance_to_the_next_conduction_band_eV": 0.0, "hole_mass_mₑ": 4.0, "hole_masses_by_direction_mₑ": {"along b": 1.4, "along c": "over 50", "along a": "over 50"}, "hole_mass_within_layers_mₑ": 2.7, "hole_density_of_states_mass_mₑ": 7.8, "effective_density_of_valence_states_at_300_K_per_cm3": 5.4e+20, "valence_top_at": "near k = (0, 0, 0.31)", "distance_to_the_next_valence_band_eV": 0.0}, "structure": {"cell": {"a": 13.219, "b": 7.041, "c": 9.282}, "sites": [["Na", "4c", 0.0111, 0.25, 0.0655], ["Au", "4c", 0.0643, 0.25, 0.5175], ["O", "8d", 0.1149, 0.0008, 0.9687], ["H", "8d", 0.1442, 0.4642, 0.8767], ["H", "8d", 0.172, -0.0419, 0.0258], ["Br", "4c", 0.1741, 0.25, 0.3044], ["Br", "4c", 0.2145, 0.25, 0.6739], ["Br", "4c", 0.412, 0.25, 0.1332], ["Br", "4c", 0.4563, 0.25, 0.7689]], "relaxed_in": "r²SCAN+rVV10", "starting_structure": "a measured one from the Crystallography Open Database"}, "ground_state": {"method": "r²SCAN+rVV10", "program": "dft", "energy_above_hull_meV_per_atom": 0, "magnetic_order": "none"}, "notes_on_the_results": {"notes": ["The valence band comes within 0.02 eV of its top at Γ too.", "Holes, whose edge lies at a point near k = (0, 0, 0.31): 1.41 mₑ along b, 53 along c and 56 along a, with a harmonic mean of 4.02. Within the layers the mass runs from 1.41 mₑ along b to 53 along c, with a harmonic mean of 2.74. Their band comes within 0.02 eV of that edge at Γ, where the gap counts as direct. Their density-of-states mass, with all bands and valleys, is 7.77 mₑ. At the edge's own wavevector, the next band lies 0.03 eV lower. Among the states within 0.1 eV of the edge, that vertical distance falls to zero.", "The remaining notes are on the crystal's structure and ground state.", "Its volume ends 5% smaller than in the measured structure from which it began. The calculation leaves out thermal and zero-point expansion."]}, "run_times": {"this_property": ["r²SCAN+rVV10 single point with band energies, 7 runs (48 atoms, 12 k-points): from 12 s (bands at 1 k-point) to 1.8 min (bands at 320 k-points) on 16 vCPUs (AMD EPYC), summing to 6.7 min.", "BoltzTraP2, band interpolation and Boltzmann transport (48 atoms, 14 bands, 413 irreducible k-points): 12 s on 4 vCPUs (AMD EPYC).", "Together these used 1.8 vCPU-hours."]}}